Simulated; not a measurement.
{"pair": "Fe–Xe", "atomic_numbers": [26, 54], "series": ["Short-range repulsion between Fe and another atom", "Short-range repulsion between Xe and another atom"], "about": "The energy of two neutral atoms as they're pushed together, over that of the separate atoms in the same method. It sets how an ion scatters and slows in plasma etching, sputtering and implantation. Each value is that of the lowest electronic state found with the nuclei at rest. A real collision can be too fast to stay in that state, and can eject electrons, and in a solid the neighbours change the last few eV.", "method": "All-electron calculations in PySCF, spin-unrestricted, with scalar relativity (spin-free X2C), Gaussian nuclei, density fitting and no spin–orbit coupling. The basis is Dyall's uncontracted all-electron triple-zeta one, to which we added even-tempered diffuse functions, and d and f functions in its gaps. It has no counterpoise correction. Of the functionals, r²SCAN is the main one, and only ωB97M-V has a term for dispersion.", "search": "At each distance r²SCAN searched the spins and the numbers of filled σ, π, δ and φ orbitals, in the like double-zeta basis, with real orbitals and the symmetry C2v. It moved one electron at a time, tried the neighbouring distances' configurations and orbitals, and tried opposite spins on the two atoms. The other methods ranked up to twelve of its configurations within 2 eV of its lowest, in that basis. Its own lowest few and each of theirs were then run in the triple-zeta basis, where each method gives its lowest. They all start from r²SCAN's orbitals, so they can miss a state that it puts higher or lacks, as where Hartree–Fock would part the two spins further, or slide into another of the same symmetry. No solution's stability was tested, so one may be a saddle point, and too high. For each free atom, up to eight within 2 eV were run in every method. A d-block atom was also run from every high-spin filling of its s and d orbitals, and of their hybrids. Under about 100 eV, Hartree–Fock then made a like search of its own for the pair, and gives the lower of its two results. MP2 and CCSD(T) weren't run on that search's states.", "correlated_methods": "CCSD(T) is unrestricted MP2 in the triple-zeta basis, plus the difference between CCSD(T) and MP2 in the double-zeta one, without its highest empty orbitals. For the pair it's the lowest over the configurations that are lowest in r²SCAN, ωB97M-V or MP2. A run with an amplitude over 0.6 has broken down, and isn't counted, for the pair or for an atom. CCSD(T) also needs the same Hartree–Fock determinant in both bases. So under 100 eV it isn't given where a jump in the difference between their MP2 correlation energies suggests otherwise, as at about 0.2% of points. MP2 and CCSD(T) correlate the outer 16 of the 80 electrons, and are given only at distances where a gap still lies between those and the rest. In MP2 tests of four heavy pairs that freeze shallow shells, that raised the repulsion by up to 4% at 20 to 110 eV, and by up to 16% at a few eV.", "formulas": "ZBL, Kr–C and Molière aren't calculations of this pair. They're the general screened Coulomb formulas that simulators of sputtering and implantation use, with the last two on Firsov's screening length, as in SDTrimSP's manual (Mutzke et al., report IPP 2019-02).", "numerical_checks": "A sample of 89 pairs was searched again, about twice as widely. Atoms with open d shells are the hardest to search, and there is one such atom in 39 of those pairs, and two in 14. Of the sample's 1845 distances, the second search was over 0.05 eV lower at 5 (at worst by 0.08 eV, for Mg–La at 2.2 Å, or 4% of its energy of 2.11 eV), and the first at 4 (at worst by 0.12 eV, for Br–Zr at 2 Å, or 7.1% of its energy of -1.67 eV). At 24 test geometries of 12 pairs, a much finer grid, exact integrals on the same density, and dropping fewer nearly dependent functions each moved r²SCAN's repulsion by at most 0.004 eV, and at most 0.7%.", "lab_check": "This sort of pair hasn't been checked against measurements, which we have only for pairs of noble gases. Pairs of noble gases missed our check against 26 curves of 14 pairs, which were fitted to the scattering of fast beams between 1954 and 1974, and mostly come from one review (Leonas, Sov. Phys. Usp. 15, 266 (1973)). At the middles of those curves, from 0.4 to 78 eV, r²SCAN's closest approach is off by a mean 5.4% (the mark was 5%, the signed mean is +3.7% and the worst 13%), CCSD(T)'s by 5.4% and the ZBL formula's by 9.7%. In its changes between pairs, of a mean 0.61 Å, r²SCAN is off by 21% (the mark was a third), with the right sign in 219 of the 222 over 0.1 Å.", "doubts": ["Some of these results are doubtful; see the notes after them."], "free_atoms_in_r²SCAN": {"Fe": {"spin": 4, "highest_filled_level_eV": -4.53}, "Xe": {"spin": 0, "highest_filled_level_eV": -8.59}}, "energies_eV": [{"distance_Å": 0.3, "r²SCAN": 8680.5, "LDA": 8657.0, "PBE0": 8675.4, "ωB97M-V": 8680.4, "Hartree–Fock": 8693.3, "ZBL": 8899.9, "Kr–C": 8550.4, "Molière": 9003.5}, {"distance_Å": 0.35, "r²SCAN": 5863.7, "LDA": 5843.6, "PBE0": 5860.3, "ωB97M-V": 5865.1, "Hartree–Fock": 5878.2, "ZBL": 5983.2, "Kr–C": 5750.1, "Molière": 6324.1}, {"distance_Å": 0.4, "r²SCAN": 4112.9, "LDA": 4095.0, "PBE0": 4110.1, "ωB97M-V": 4114.4, "Hartree–Fock": 4127.4, "ZBL": 4162.0, "Kr–C": 3991.3, "Molière": 4582.9}, {"distance_Å": 0.45, "r²SCAN": 2948.8, "LDA": 2933.9, "PBE0": 2946.6, "ωB97M-V": 2950.2, "Hartree–Fock": 2962.0, "ZBL": 2975.3, "Kr–C": 2842.1, "Molière": 3395.9}, {"distance_Å": 0.5, "r²SCAN": 2110.4, "LDA": 2098.1, "PBE0": 2108.6, "ωB97M-V": 2111.8, "Hartree–Fock": 2121.3, "MP2": 2116.0, "CCSD(T)": 2116.8, "ZBL": 2174.9, "Kr–C": 2067.1, "Molière": 2558.0}, {"distance_Å": 0.6, "r²SCAN": 1135.6, "LDA": 1126.9, "PBE0": 1135.0, "ωB97M-V": 1137.4, "Hartree–Fock": 1145.8, "MP2": 1141.0, "CCSD(T)": 1141.9, "ZBL": 1224.4, "Kr–C": 1150.6, "Molière": 1502.6}, {"distance_Å": 0.7, "r²SCAN": 664.1, "LDA": 657.3, "PBE0": 664.2, "ωB97M-V": 666.2, "Hartree–Fock": 674.9, "MP2": 669.7, "CCSD(T)": 670.8, "ZBL": 726.4, "Kr–C": 675.1, "Molière": 911.2}, {"distance_Å": 0.8, "r²SCAN": 412.8, "LDA": 407.0, "PBE0": 413.3, "ωB97M-V": 414.9, "Hartree–Fock": 424.0, "MP2": 417.9, "CCSD(T)": 419.3, "ZBL": 448.0, "Kr–C": 411.8, "Molière": 564.9}, {"distance_Å": 0.9, "r²SCAN": 259.6, "LDA": 254.3, "PBE0": 260.4, "ωB97M-V": 261.7, "Hartree–Fock": 271.9, "MP2": 263.9, "CCSD(T)": 265.6, "ZBL": 284.9, "Kr–C": 258.6, "Molière": 355.9}, {"distance_Å": 1.0, "r²SCAN": 162.4, "LDA": 157.8, "PBE0": 163.1, "ωB97M-V": 164.0, "Hartree–Fock": 173.1, "MP2": 164.6, "CCSD(T)": 166.5, "ZBL": 185.7, "Kr–C": 165.9, "Molière": 227.1}, {"distance_Å": 1.1, "r²SCAN": 104.3, "LDA": 100.3, "PBE0": 105.0, "ωB97M-V": 105.7, "Hartree–Fock": 114.1, "MP2": 105.5, "CCSD(T)": 107.2, "ZBL": 123.7, "Kr–C": 108.2, "Molière": 146.3}, {"distance_Å": 1.2, "r²SCAN": 69.9, "LDA": 66.43, "PBE0": 70.58, "ωB97M-V": 71.24, "Hartree–Fock": 77.19, "MP2": 71.32, "CCSD(T)": 72.29, "ZBL": 84.01, "Kr–C": 71.5, "Molière": 95.11}, {"distance_Å": 1.3, "r²SCAN": 46.34, "LDA": 43.41, "PBE0": 46.91, "ωB97M-V": 47.5, "Hartree–Fock": 53.43, "MP2": 47.19, "CCSD(T)": 48.3, "ZBL": 58.05, "Kr–C": 47.7, "Molière": 62.24}, {"distance_Å": 1.4, "r²SCAN": 30.79, "LDA": 28.28, "PBE0": 31.33, "ωB97M-V": 31.81, "Hartree–Fock": 37.56, "MP2": 31.26, "CCSD(T)": 32.45, "ZBL": 40.75, "Kr–C": 32.08, "Molière": 40.98}, {"distance_Å": 1.5, "r²SCAN": 20.59, "LDA": 18.32, "PBE0": 21.13, "ωB97M-V": 21.52, "Hartree–Fock": 26.79, "MP2": 20.78, "CCSD(T)": 22.05, "ZBL": 29.03, "Kr–C": 21.71, "Molière": 27.12}, {"distance_Å": 1.6, "r²SCAN": 13.85, "LDA": 11.78, "PBE0": 14.38, "ωB97M-V": 14.69, "Hartree–Fock": 19.14, "MP2": 13.84, "CCSD(T)": 15.16, "ZBL": 20.96, "Kr–C": 14.78, "Molière": 18.02}, {"distance_Å": 1.8, "r²SCAN": 6.461, "LDA": 4.64, "PBE0": 6.899, "ωB97M-V": 7.073, "Hartree–Fock": 10.3, "MP2": 6.502, "CCSD(T)": 7.518, "ZBL": 11.31, "Kr–C": 6.93, "Molière": 8.053}, {"distance_Å": 2.0, "r²SCAN": 2.995, "LDA": 1.765, "PBE0": 3.377, "ωB97M-V": 3.617, "Hartree–Fock": 6.097, "MP2": 3.462, "CCSD(T)": 3.865, "ZBL": 6.352, "Kr–C": 3.294, "Molière": 3.643}, {"distance_Å": 2.2, "r²SCAN": 1.321, "LDA": 0.714, "PBE0": 1.68, "ωB97M-V": 1.88, "Hartree–Fock": 3.713, "MP2": 1.821, "ZBL": 3.679, "Kr–C": 1.583, "Molière": 1.665}, {"distance_Å": 2.4, "r²SCAN": 0.591, "LDA": 0.128, "PBE0": 0.93, "ωB97M-V": 1.111, "Hartree–Fock": 2.325, "MP2": 1.135, "CCSD(T)": 1.368, "ZBL": 2.183, "Kr–C": 0.767, "Molière": 0.767}, {"distance_Å": 2.6, "r²SCAN": 0.271, "LDA": -0.082, "PBE0": 0.582, "ωB97M-V": 0.744, "Hartree–Fock": 1.52, "MP2": 0.863, "CCSD(T)": 0.901, "ZBL": 1.319, "Kr–C": 0.374, "Molière": 0.356}, {"distance_Å": 2.8, "r²SCAN": 0.125, "LDA": -0.149, "PBE0": 0.39, "ωB97M-V": 0.491, "Hartree–Fock": 1.02, "MP2": 0.639, "CCSD(T)": 0.598, "ZBL": 0.809, "Kr–C": 0.184, "Molière": 0.166}, {"distance_Å": 3.0, "r²SCAN": 0.053, "LDA": -0.159, "PBE0": 0.261, "ωB97M-V": 0.308, "Hartree–Fock": 0.693, "MP2": 0.389, "CCSD(T)": 0.385, "ZBL": 0.501, "Kr–C": 0.091, "Molière": 0.078}, {"distance_Å": 3.25, "r²SCAN": 0.01, "LDA": -0.146, "PBE0": 0.147, "ωB97M-V": 0.151, "Hartree–Fock": 0.427, "MP2": 0.18, "CCSD(T)": 0.197, "ZBL": 0.279, "Kr–C": 0.038, "Molière": 0.03}], "closest_approach": {"about": "The turning point of a head-on collision with that energy in the centre-of-mass frame, by interpolating each method's energies.", "values": [{"energy_eV": 1, "distance_Å": {"r²SCAN": 2.269, "LDA": 2.131, "PBE0": 2.373, "ωB97M-V": 2.449, "Hartree–Fock": 2.81, "MP2": 2.486, "CCSD(T)": 2.549, "ZBL": 2.713, "Kr–C": 2.326, "Molière": 2.331}, "formulas'_errors_in_%_of_r²SCAN's_distance": {"ZBL": 19.6, "Kr–C": 2.6, "Molière": 2.8}, "of_the_methods_but_Hartree–Fock": {"spread_in_%_of_r²SCAN's_distance": 18.4, "against_ZBL": "all stop the atoms closer together"}}, {"energy_eV": 3, "distance_Å": {"r²SCAN": 2.0, "LDA": 1.89, "PBE0": 2.033, "ωB97M-V": 2.056, "Hartree–Fock": 2.289, "MP2": 2.044, "CCSD(T)": 2.087, "ZBL": 2.277, "Kr–C": 2.025, "Molière": 2.049}, "formulas'_errors_in_%_of_r²SCAN's_distance": {"ZBL": 13.9, "Kr–C": 1.3, "Molière": 2.5}, "of_the_methods_but_Hartree–Fock": {"spread_in_%_of_r²SCAN's_distance": 9.9, "against_ZBL": "all stop the atoms closer together"}}, {"energy_eV": 10, "distance_Å": {"r²SCAN": 1.685, "LDA": 1.636, "PBE0": 1.698, "ωB97M-V": 1.703, "Hartree–Fock": 1.811, "MP2": 1.683, "CCSD(T)": 1.717, "ZBL": 1.842, "Kr–C": 1.703, "Molière": 1.746}, "formulas'_errors_in_%_of_r²SCAN's_distance": {"ZBL": 9.3, "Kr–C": 1.1, "Molière": 3.6}, "of_the_methods_but_Hartree–Fock": {"spread_in_%_of_r²SCAN's_distance": 4.8, "against_ZBL": "all stop the atoms closer together"}}, {"energy_eV": 30, "distance_Å": {"r²SCAN": 1.406, "LDA": 1.386, "PBE0": 1.411, "ωB97M-V": 1.415, "Hartree–Fock": 1.466, "MP2": 1.41, "CCSD(T)": 1.42, "ZBL": 1.49, "Kr–C": 1.417, "Molière": 1.475}, "formulas'_errors_in_%_of_r²SCAN's_distance": {"ZBL": 6.0, "Kr–C": 0.8, "Molière": 4.9}, "of_the_methods_but_Hartree–Fock": {"spread_in_%_of_r²SCAN's_distance": 2.4, "against_ZBL": "all stop the atoms closer together"}}, {"energy_eV": 100, "distance_Å": {"r²SCAN": 1.11, "LDA": 1.101, "PBE0": 1.112, "ωB97M-V": 1.114, "Hartree–Fock": 1.133, "MP2": 1.113, "CCSD(T)": 1.117, "ZBL": 1.154, "Kr–C": 1.119, "Molière": 1.188}, "formulas'_errors_in_%_of_r²SCAN's_distance": {"ZBL": 4.0, "Kr–C": 0.8, "Molière": 7.0}, "of_the_methods_but_Hartree–Fock": {"spread_in_%_of_r²SCAN's_distance": 1.5, "against_ZBL": "all stop the atoms closer together"}}, {"energy_eV": 300, "distance_Å": {"r²SCAN": 0.869, "LDA": 0.865, "PBE0": 0.869, "ωB97M-V": 0.87, "Hartree–Fock": 0.878, "MP2": 0.872, "CCSD(T)": 0.873, "ZBL": 0.888, "Kr–C": 0.867, "Molière": 0.938}, "formulas'_errors_in_%_of_r²SCAN's_distance": {"ZBL": 2.2, "Kr–C": -0.2, "Molière": 7.9}, "of_the_methods_but_Hartree–Fock": {"spread_in_%_of_r²SCAN's_distance": 1.0, "against_ZBL": "all stop the atoms closer together"}}, {"energy_eV": 1000, "distance_Å": {"r²SCAN": 0.623, "LDA": 0.621, "PBE0": 0.622, "ωB97M-V": 0.623, "Hartree–Fock": 0.624, "MP2": 0.624, "CCSD(T)": 0.624, "ZBL": 0.638, "Kr–C": 0.625, "Molière": 0.681}, "formulas'_errors_in_%_of_r²SCAN's_distance": {"ZBL": 2.4, "Kr–C": 0.5, "Molière": 9.4}, "of_the_methods_but_Hartree–Fock": {"spread_in_%_of_r²SCAN's_distance": 0.4, "against_ZBL": "all stop the atoms closer together"}}, {"energy_eV": 3000, "distance_Å": {"r²SCAN": 0.4474, "LDA": 0.4467, "PBE0": 0.4473, "ωB97M-V": 0.4475, "Hartree–Fock": 0.4481, "ZBL": 0.4487, "Kr–C": 0.4418, "Molière": 0.4716}, "formulas'_errors_in_%_of_r²SCAN's_distance": {"ZBL": 0.3, "Kr–C": -1.3, "Molière": 5.4}, "of_the_methods_but_Hartree–Fock": {"spread_in_%_of_r²SCAN's_distance": 0.2, "against_ZBL": "all stop the atoms closer together"}}]}, "momentum_transfer_cross_section": {"about": "The classical scattering integral of 1 − cos θ over the impact area, at that energy in the centre-of-mass frame, by our own quadrature. A calculated curve counts only where it's positive, so the pair's attraction is left out. The nuclear stopping is the energy that the moving atom loses to one at rest, integrated over the impact area, and so is that area times half its loss in a head-on collision. It's for the elements' mean masses, and leaves out electronic stopping.", "values": [{"energy_eV": 100, "area_Å²": {"r²SCAN": 4.5, "LDA": 4.42, "PBE0": 4.51, "ωB97M-V": 4.53, "Hartree–Fock": 4.7, "MP2": 4.52, "CCSD(T)": 4.55, "ZBL": 4.88, "Kr–C": 4.55, "Molière": 5.06}, "formulas'_errors_in_%_of_r²SCAN's_area": {"ZBL": 8.4, "Kr–C": 1.1, "Molière": 12.4}, "nuclear_stopping": {"Fe on Xe": {"energy_in_the_laboratory_eV": 143, "eV_Å²": {"r²SCAN": 269.0, "ZBL": 291.0}}, "Xe on Fe": {"energy_in_the_laboratory_eV": 335, "eV_Å²": {"r²SCAN": 632.0, "ZBL": 685.0}}}}, {"energy_eV": 300, "area_Å²": {"r²SCAN": 2.8, "LDA": 2.78, "PBE0": 2.81, "ωB97M-V": 2.81, "Hartree–Fock": 2.87, "MP2": 2.82, "CCSD(T)": 2.83, "ZBL": 2.96, "Kr–C": 2.82, "Molière": 3.25}, "formulas'_errors_in_%_of_r²SCAN's_area": {"ZBL": 5.6, "Kr–C": 0.5, "Molière": 16.0}, "nuclear_stopping": {"Fe on Xe": {"energy_in_the_laboratory_eV": 428, "eV_Å²": {"r²SCAN": 502.0, "ZBL": 530.0}}, "Xe on Fe": {"energy_in_the_laboratory_eV": 1005, "eV_Å²": {"r²SCAN": 1180.0, "ZBL": 1250.0}}}}, {"energy_eV": 1000, "area_Å²": {"r²SCAN": 1.52, "LDA": 1.51, "PBE0": 1.52, "ωB97M-V": 1.52, "Hartree–Fock": 1.53, "MP2": 1.52, "CCSD(T)": 1.52, "ZBL": 1.59, "Kr–C": 1.52, "Molière": 1.81}, "formulas'_errors_in_%_of_r²SCAN's_area": {"ZBL": 4.7, "Kr–C": 0.5, "Molière": 19.2}, "nuclear_stopping": {"Fe on Xe": {"energy_in_the_laboratory_eV": 1425, "eV_Å²": {"r²SCAN": 904.0, "ZBL": 947.0}}, "Xe on Fe": {"energy_in_the_laboratory_eV": 3351, "eV_Å²": {"r²SCAN": 2130.0, "ZBL": 2230.0}}}}, {"energy_eV": 3000, "area_Å²": {"r²SCAN": 0.799, "LDA": 0.796, "PBE0": 0.799, "ωB97M-V": 0.799, "Hartree–Fock": 0.801, "ZBL": 0.82, "Kr–C": 0.793, "Molière": 0.927}, "formulas'_errors_in_%_of_r²SCAN's_area": {"ZBL": 2.6, "Kr–C": -0.8, "Molière": 16.0}, "nuclear_stopping": {"Fe on Xe": {"energy_in_the_laboratory_eV": 4276, "eV_Å²": {"r²SCAN": 1430.0, "ZBL": 1470.0}}, "Xe on Fe": {"energy_in_the_laboratory_eV": 10053, "eV_Å²": {"r²SCAN": 3360.0, "ZBL": 3450.0}}}}]}, "electronic_states": {"about": "In r²SCAN. The screening is the energy as a share of the bare nuclei's repulsion. The spin is the excess of electrons with one spin over those with the other, or 2S. Where S² is well over S(S + 1), the determinant mixes several spin states, and its spin needn't be the true ground state's. Other methods' spins are given where their lowest configuration's differs. A dipole is positive if the second atom's end is. The next configuration's energy is over the lowest's, and is given only where one that was run lies within 1 eV. It has to differ in its numbers of σ, π, δ or φ electrons, or of doubly filled orbitals.", "values": [{"distance_Å": 0.3, "screening": 0.129, "electrons": "32 σ, 32 π, 12 δ, 4 φ", "spin": 0, "S²": 0.0, "highest_filled_level_eV": -3.64, "dipole_D": 0.71, "starts_tried": 13}, {"distance_Å": 0.35, "screening": 0.102, "electrons": "31 σ, 34 π, 12 δ, 3 φ", "spin": 4, "S²": 6.01, "highest_filled_level_eV": -5.06, "dipole_D": 0.91, "starts_tried": 24}, {"distance_Å": 0.4, "screening": 0.0814, "electrons": "31 σ, 36 π, 12 δ, 1 φ", "spin": 2, "S²": 2.01, "highest_filled_level_eV": -5.53, "dipole_D": 1.53, "spin_in_other_methods": {"Hartree–Fock": 0}, "starts_tried": 14}, {"distance_Å": 0.45, "screening": 0.0656, "electrons": "32 σ, 36 π, 12 δ", "spin": 0, "S²": 0.0, "highest_filled_level_eV": -6.66, "dipole_D": -0.49, "starts_tried": 7}, {"distance_Å": 0.5, "screening": 0.0522, "electrons": "32 σ, 36 π, 12 δ", "spin": 0, "S²": 0.0, "highest_filled_level_eV": -6.61, "dipole_D": -0.71, "starts_tried": 5}, {"distance_Å": 0.6, "screening": 0.0337, "electrons": "32 σ, 36 π, 12 δ", "spin": 0, "S²": 0.0, "highest_filled_level_eV": -6.27, "dipole_D": -1.01, "starts_tried": 5}, {"distance_Å": 0.7, "screening": 0.023, "electrons": "32 σ, 36 π, 12 δ", "spin": 0, "S²": 0.0, "highest_filled_level_eV": -5.5, "dipole_D": 0.42, "starts_tried": 5}, {"distance_Å": 0.8, "screening": 0.0163, "electrons": "32 σ, 36 π, 12 δ", "spin": 0, "S²": 0.0, "highest_filled_level_eV": -4.94, "dipole_D": 2.08, "starts_tried": 6}, {"distance_Å": 0.9, "screening": 0.0116, "electrons": "32 σ, 36 π, 12 δ", "spin": 0, "S²": 0.0, "highest_filled_level_eV": -5.27, "dipole_D": 0.39, "starts_tried": 6}, {"distance_Å": 1.0, "screening": 0.00803, "electrons": "32 σ, 36 π, 12 δ", "spin": 0, "S²": 0.0, "highest_filled_level_eV": -6.1, "dipole_D": 0.17, "starts_tried": 8}, {"distance_Å": 1.1, "screening": 0.00568, "electrons": "32 σ, 36 π, 12 δ", "spin": 0, "S²": 0.0, "highest_filled_level_eV": -5.41, "dipole_D": 0.52, "starts_tried": 14}, {"distance_Å": 1.2, "screening": 0.00415, "electrons": "33 σ, 35 π, 12 δ", "spin": 2, "S²": 2.01, "highest_filled_level_eV": -5.12, "dipole_D": 0.01, "next_configuration_eV": 0.0, "starts_tried": 19}, {"distance_Å": 1.3, "screening": 0.00298, "electrons": "34 σ, 35 π, 11 δ", "spin": 2, "S²": 2.01, "highest_filled_level_eV": -4.7, "dipole_D": -0.95, "next_configuration_eV": 0.17, "starts_tried": 21}, {"distance_Å": 1.4, "screening": 0.00213, "electrons": "34 σ, 35 π, 11 δ", "spin": 2, "S²": 2.01, "highest_filled_level_eV": -4.18, "dipole_D": -1.16, "next_configuration_eV": 0.47, "starts_tried": 21}, {"distance_Å": 1.5, "screening": 0.00153, "electrons": "34 σ, 35 π, 11 δ", "spin": 2, "S²": 2.01, "highest_filled_level_eV": -3.83, "dipole_D": -1.17, "spin_in_other_methods": {"Hartree–Fock": 4}, "next_configuration_eV": 0.55, "starts_tried": 23}, {"distance_Å": 1.6, "screening": 0.0011, "electrons": "34 σ, 35 π, 11 δ", "spin": 2, "S²": 2.01, "highest_filled_level_eV": -3.56, "dipole_D": -1.05, "spin_in_other_methods": {"Hartree–Fock": 4}, "next_configuration_eV": 0.46, "starts_tried": 23}, {"distance_Å": 1.8, "screening": 0.000575, "electrons": "34 σ, 35 π, 11 δ", "spin": 2, "S²": 2.03, "highest_filled_level_eV": -3.16, "dipole_D": -0.5, "spin_in_other_methods": {"Hartree–Fock": 4}, "next_configuration_eV": 0.24, "starts_tried": 25}, {"distance_Å": 2.0, "screening": 0.000296, "electrons": "35 σ, 34 π, 11 δ", "spin": 4, "S²": 6.02, "highest_filled_level_eV": -3.52, "dipole_D": 3.91, "spin_in_other_methods": {"LDA": 2}, "next_configuration_eV": 0.1, "starts_tried": 22}, {"distance_Å": 2.2, "screening": 0.000144, "electrons": "35 σ, 34 π, 11 δ", "spin": 4, "S²": 6.02, "highest_filled_level_eV": -3.76, "dipole_D": 3.75, "next_configuration_eV": 0.06, "starts_tried": 22}, {"distance_Å": 2.4, "screening": 7.01e-05, "electrons": "35 σ, 34 π, 11 δ", "spin": 4, "S²": 6.02, "highest_filled_level_eV": -3.62, "dipole_D": 3.52, "next_configuration_eV": 0.07, "starts_tried": 23}, {"distance_Å": 2.6, "screening": 3.49e-05, "electrons": "35 σ, 34 π, 11 δ", "spin": 4, "S²": 6.02, "highest_filled_level_eV": -3.62, "dipole_D": 3.17, "next_configuration_eV": 0.09, "starts_tried": 27}, {"distance_Å": 2.8, "screening": 1.73e-05, "electrons": "35 σ, 34 π, 11 δ", "spin": 4, "S²": 6.02, "highest_filled_level_eV": -3.75, "dipole_D": 2.73, "next_configuration_eV": 0.11, "starts_tried": 26}, {"distance_Å": 3.0, "screening": 7.81e-06, "electrons": "35 σ, 34 π, 11 δ", "spin": 4, "S²": 6.02, "highest_filled_level_eV": -3.9, "dipole_D": 2.25, "next_configuration_eV": 0.12, "starts_tried": 26}, {"distance_Å": 3.25, "screening": 1.65e-06, "electrons": "35 σ, 34 π, 11 δ", "spin": 4, "S²": 6.02, "highest_filled_level_eV": -4.07, "dipole_D": 1.67, "next_configuration_eV": 0.12, "starts_tried": 27}]}, "convergence_with_the_basis": [{"distance_Å": 0.45, "r²SCAN_eV": {"double_zeta": 3000.7, "triple_zeta": 2948.8, "quadruple_zeta": 2939.1}, "triple_over_quadruple_in_%": 0.3}, {"distance_Å": 0.9, "r²SCAN_eV": {"double_zeta": 264.2, "triple_zeta": 259.6, "quadruple_zeta": 259.0}, "triple_over_quadruple_in_%": 0.3}, {"distance_Å": 1.4, "r²SCAN_eV": {"double_zeta": 31.34, "triple_zeta": 30.79, "quadruple_zeta": 30.62}, "triple_over_quadruple_in_%": 0.6}, {"distance_Å": 2.0, "r²SCAN_eV": {"double_zeta": 3.07, "triple_zeta": 2.995, "quadruple_zeta": 2.964}, "triple_over_quadruple_in_%": 1.1}], "against_VASP": {"about": "How close VASP's PAW files can come. These are other runs than those above: r²SCAN without spin and with Fermi smearing of 0.3 eV, for the pair and its atoms, so that both codes treat spin and occupations alike. The values are free energies. VASP had its PBE-made files, a cubic box of 11 Å and the stated cutoff. Its error is against PySCF with all electrons, and includes those of its frozen cores, its overlapping spheres, its cutoff and its box, and that of PySCF's basis. The box's reached 3.5% in tests with Cs, at 3 eV. VASP's error is given as a percentage only where the all-electron repulsion is over 3 eV. A null is a run that didn't converge or finish, as VASP's may not where its spheres overlap far.", "values": [{"distance_Å": 1.0, "all_electrons_eV": 159.5, "VASP_eV": {"Fe and Xe at 400 eV": 186.8, "Fe_pv and Xe at 400 eV": 275.1, "Fe_sv_GW and Xe_sv_GW at 900 eV": 177.1}, "error_in_%": {"Fe and Xe at 400 eV": 17.1, "Fe_pv and Xe at 400 eV": 72.5, "Fe_sv_GW and Xe_sv_GW at 900 eV": 11.0}}, {"distance_Å": 1.1, "all_electrons_eV": 101.4, "VASP_eV": {"Fe and Xe at 400 eV": 126.8, "Fe_pv and Xe at 400 eV": 176.2, "Fe_sv_GW and Xe_sv_GW at 900 eV": 111.6}, "error_in_%": {"Fe and Xe at 400 eV": 25.0, "Fe_pv and Xe at 400 eV": 73.7, "Fe_sv_GW and Xe_sv_GW at 900 eV": 10.0}}, {"distance_Å": 1.2, "all_electrons_eV": 66.85, "VASP_eV": {"Fe and Xe at 400 eV": 84.69, "Fe_pv and Xe at 400 eV": 110.6, "Fe_sv_GW and Xe_sv_GW at 900 eV": 72.03}, "error_in_%": {"Fe and Xe at 400 eV": 26.7, "Fe_pv and Xe at 400 eV": 65.5, "Fe_sv_GW and Xe_sv_GW at 900 eV": 7.7}}, {"distance_Å": 1.3, "all_electrons_eV": 43.59, "VASP_eV": {"Fe and Xe at 400 eV": 55.98, "Fe_pv and Xe at 400 eV": 68.58, "Fe_sv_GW and Xe_sv_GW at 900 eV": 46.15}, "error_in_%": {"Fe and Xe at 400 eV": 28.4, "Fe_pv and Xe at 400 eV": 57.3, "Fe_sv_GW and Xe_sv_GW at 900 eV": 5.9}}, {"distance_Å": 1.4, "all_electrons_eV": 28.22, "VASP_eV": {"Fe and Xe at 400 eV": 36.54, "Fe_pv and Xe at 400 eV": 42.09, "Fe_sv_GW and Xe_sv_GW at 900 eV": 29.27}, "error_in_%": {"Fe and Xe at 400 eV": 29.5, "Fe_pv and Xe at 400 eV": 49.1, "Fe_sv_GW and Xe_sv_GW at 900 eV": 3.7}}, {"distance_Å": 1.5, "all_electrons_eV": 18.15, "VASP_eV": {"Fe and Xe at 400 eV": 23.45, "Fe_pv and Xe at 400 eV": 25.58, "Fe_sv_GW and Xe_sv_GW at 900 eV": 18.45}, "error_in_%": {"Fe and Xe at 400 eV": 29.2, "Fe_pv and Xe at 400 eV": 40.9, "Fe_sv_GW and Xe_sv_GW at 900 eV": 1.7}}, {"distance_Å": 1.6, "all_electrons_eV": 11.51, "VASP_eV": {"Fe and Xe at 400 eV": 14.8, "Fe_pv and Xe at 400 eV": 15.47, "Fe_sv_GW and Xe_sv_GW at 900 eV": 11.54}, "error_in_%": {"Fe and Xe at 400 eV": 28.6, "Fe_pv and Xe at 400 eV": 34.5, "Fe_sv_GW and Xe_sv_GW at 900 eV": 0.3}}, {"distance_Å": 1.8, "all_electrons_eV": 4.274, "VASP_eV": {"Fe and Xe at 400 eV": 5.581, "Fe_pv and Xe at 400 eV": 5.593, "Fe_sv_GW and Xe_sv_GW at 900 eV": 4.232}, "error_in_%": {"Fe and Xe at 400 eV": 30.6, "Fe_pv and Xe at 400 eV": 30.9, "Fe_sv_GW and Xe_sv_GW at 900 eV": -1.0}}, {"distance_Å": 2.0, "all_electrons_eV": 1.295, "VASP_eV": {"Fe and Xe at 400 eV": 1.839, "Fe_pv and Xe at 400 eV": 1.827, "Fe_sv_GW and Xe_sv_GW at 900 eV": 1.263}}, {"distance_Å": 2.2, "all_electrons_eV": 0.201, "VASP_eV": {"Fe and Xe at 400 eV": 0.432, "Fe_pv and Xe at 400 eV": 0.434, "Fe_sv_GW and Xe_sv_GW at 900 eV": 0.177}}]}, "notes_on_the_results": {"doubts": ["CCSD(T) isn't given at 2.2 Å, where its two bases seem to have ended in unlike determinants.", "At 1.2, 2.4 Å a coupled-cluster amplitude is over 0.25, so one determinant describes the pair poorly, and MP2 and CCSD(T) are less sure there."]}, "run_times": ["a free atom's levels in PySCF, in r²SCAN and then Hartree–Fock, to choose its frozen core, 2 runs (1 atoms): 4 to 9 s each on 16 vCPUs (AMD EPYC).", "all-electron runs of a free atom in PySCF: a search of its configurations in r²SCAN, and then LDA, PBE0, ωB97M-V, Hartree–Fock, MP2 and CCSD(T), 2 runs (1 atoms): 23 to 88 s each on 16 vCPUs (AMD EPYC).", "all-electron runs of the pair at each distance in PySCF: a search of its configurations in r²SCAN, and then LDA, PBE0, ωB97M-V, Hartree–Fock, MP2 and CCSD(T) (2 atoms): 5,062 s on 32 vCPUs (Intel Xeon).", "a search of the pair's configurations, in all-electron Hartree–Fock in PySCF (2 atoms): 5,068 s on 16 vCPUs (AMD EPYC).", "all-electron runs of a free atom in PySCF, from each high-spin filling of its s and d orbitals: r²SCAN, LDA, PBE0, ωB97M-V, Hartree–Fock, MP2 and CCSD(T) (1 atoms): 106 s on 16 vCPUs (AMD EPYC).", "all-electron r²SCAN single points without spin in PySCF, of the pair and its atoms (2 atoms): 178 s on 16 vCPUs (Intel Xeon)."]}